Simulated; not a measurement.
{"formula": "TiSn4O10", "space_group": "P-1", "property": "vacancy", "of": {"defect": "Sn vacancy", "site": ["Sn", "1a", 0, 0, 0], "charge": 0}, "method": {"name": "r²SCAN supercell, relaxed in a fixed cell", "program": "dft", "known_error": "In 25 pure metals the vacancy's energy was 0.3 eV from the measured one on average and up to 1.1 eV off, and five vacancies other than O's in compounds with a gap were 0.2 to 1.1 eV too low; no alloy or metallic compound was checked, and of magnetic compounds only two oxides, whose O vacancies were 0.3 and 0.9 eV too high."}, "notes": ["It is in a supercell of 120 atoms that repeats every 11.0 Å.", "In the compound the chemical potential of Sn is at most its element's, and wherever it is lower, the vacancy costs less by as much.", "Only the neutral defect was calculated, though in a crystal with a gap a charged one may cost less.", "An element's sites are numbered in the order in which the structure lists them.", "The values leave out spin–orbit coupling.", "The remaining notes are on the crystal's structure and ground state.", "The gap in r²SCAN is typically 20 to 30% too narrow, by our tests."], "caution": "Some of these results are doubtful; see the notes after them.", "structure": {"cell": {"a": 4.732, "b": 5.679, "c": 13.373, "alpha": 78.88, "beta": 89.95, "gamma": 89.94}, "sites": [["Ti", "2i", 0, 0.3982, 0.8014], ["Sn", "1a", 0, 0, 0], ["Sn", "1e", 0.5, 0.5, 0], ["Sn", "2i", 0, 0.7963, 0.6016], ["Sn", "2i", 0.4977, 0.3003, 0.6025], ["Sn", "2i", 0.4998, 0.1015, 0.1995], ["O", "2i", 0.1895, 0.3236, 0.9343], ["O", "2i", 0.1914, 0.5253, 0.3325], ["O", "2i", 0.1911, 0.7026, 0.7435], ["O", "2i", 0.1907, 0.9063, 0.142], ["O", "2i", 0.1909, 0.1184, 0.5399], ["O", "2i", 0.2937, 0.2161, 0.7413], ["O", "2i", 0.2939, 0.4177, 0.1385], ["O", "2i", 0.3067, 0.6175, 0.5387], ["O", "2i", 0.3121, 0.0229, 0.3395], ["O", "2i", 0.3115, 0.8219, 0.9409]], "relaxed_in": "r²SCAN", "starting_structure": "a calculated one from the Materials Project"}, "values": {"formation_energy_with_its_atom_put_in_its_element_eV": 10.72, "element_as": "grey Sn (space group Fd-3m)", "change_of_net_moment_muB": 0.0}, "ground_state": {"method": "r²SCAN", "program": "dft", "energy_above_hull_meV_per_atom": 21, "magnetic_order": "none"}, "notes_on_the_results": {"notes": ["Those differ slightly, which adds to the error of any difference between the runs, and can by itself fail a check.", "Of the sites that DFT relaxed, the cheapest is Sn1. With no atom moved, it would take 14.33 eV in a run without spin, and perhaps far less with spin. In the unrelaxed cell, electrons or holes crowd the bands, for which our own rough estimate has taken 0.15 eV off. Without such corrections, relaxing gains 3.76 eV.", "Relaxing moves the nearest atoms: 6 O by between 1.24 Å inwards and 0.29 Å outwards. That counts only the distance from the site, and the whole move is up to 2.04 Å. The distances that shorten by 0.4 Å or more, to under 3.6 Å, are 1 O–O from 3.28 to 1.39 Å, 1 O–O from 2.88 to 1.51 Å, 1 O–Ti from 4.95 to 3.01 Å, 1 O–Sn from 3.83 to 3.08 Å, 1 O–Sn from 4.80 to 3.23 Å, 1 O–O from 2.89 to 2.38 Å and 3 more, which may include new bonds.", "The crystal's gap in r²SCAN is 2.61 eV, and the vacancy leaves 2.0 electrons in it, about 0.4 eV above the valence band.", "A learned potential (PET-OMat) gave DFT its first guesses. It also pushed the atoms around this vacancy to look for other minima, and the lowest that it reached in that way led DFT to the form that counts. Such a search can miss a still lower one. 28 further starting structures for DFT, on three of the sites, had a new bond or two between the vacancy's anions, or one anion moved into the empty site. Those gave no clearly lower form. Also relaxed: Sn1 from a starting structure with an anion in the empty site, 0.04 eV higher (its largest move is O's 2.04 Å, its shortest new contact is O–O at 1.39 Å and its highest filled level lies about 0.4 eV above the valence band); Sn2 from a pushed guess, 0.09 eV higher (its largest move is O's 1.55 Å and its shortest new contact is O–O at 1.23 Å); Sn2 from a starting structure with an anion in the empty site, 0.21 eV higher (its largest move is O's 2.01 Å, its shortest new contact is O–O at 1.43 Å and its highest filled level lies about 0.4 eV above the valence band); Sn1 from a starting structure with bonded anions, 0.21 eV higher; Sn2 from a starting structure with bonded anions, 0.22 eV higher; Sn1 from a starting structure with bonded anions, 0.29 eV higher; Sn1 from a starting structure with bonded anions, 0.40 eV higher; Sn2 from a starting structure with bonded anions, 0.45 eV higher; Sn4 from a pushed guess, 0.49 eV higher; Sn1 from a starting structure with bonded anions, 0.52 eV higher; Sn2 from a starting structure with bonded anions, 0.63 eV higher; Sn2 from a starting structure with an anion in the empty site, 0.65 eV higher; and 22 more."]}, "run_times": {"this_property": ["The learned potential PET-OMat, relaxations of a supercell with a vacancy (119 atoms, 5 defect positions): 4.2 min on 16 vCPUs (AMD EPYC).", "r²SCAN relaxation in a fixed cell, 54 runs (8 k-points): from 59 s (119 atoms, 6 steps) to 7.7 min (119 atoms, spin-polarised, 10 steps) on 16 vCPUs (AMD EPYC), summing to 3.0 h.", "r²SCAN single point, 95 runs: from 9 s (30 atoms, 32 k-points) to 3.2 min (119 atoms, 8 k-points, spin-polarised) on 16 vCPUs, summing to 2.5 h.", "r²SCAN single point, 8 runs (119 atoms, 8 k-points, spin-polarised): 5.5 to 10 min each on 16 vCPUs (AMD EPYC), summing to 57 min.", "Together these used 104 vCPU-hours.", "Its runs, timed or not, include those on the perfect crystal, but not any shared ones behind its element's energy."]}}